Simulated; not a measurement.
{"formula": "BaPdAl", "space_group": "Pbcm", "property": "orbital make-up of the electronic states", "method": {"name": "r²SCAN, with Löwdin's projections of the states", "program": "our DFT code", "known_error": "In our tests on 61 crystals, our DFT code and VASP agreed within 0.05 eV on a centre and 1 point on a share nine times in ten, but another choice of orbitals often changes a share by 10 to 60% of itself, and typically moves a centre by 0.1 eV, or by 0.3 for an early metal's d and 0.7 for a metal's p."}, "notes": ["Our DFT code projects the states on free atoms' orbitals, made orthogonal by Löwdin's method, and our own script averages over energy, so counts and shares are approximate.", "A shell's centre is the mean energy of the middle 80% of its filled states, over all its element's atoms, and its marks are the means around their 10% and 90% points. Its count includes its share of the bonds, so a formally empty shell has one too.", "Energies are from the Fermi level, and states are counted down to −12 eV, or −17 for Ba 5p and Al 3p. A shell may have gaps between its marks, so its centre is a mean and needn't be a level. Weight in a distant band can pull a mark far out, and the centre too.", "Densities of states are of both spins, and are converged to about 5%, except beside narrow peaks and in dips. Those at the Fermi level are averaged over about 0.1 eV, so beside a steep edge they take in its tail.", "The rest of the states lies in shells that aren't named, such as most elements' outer s, or in no orbital, as between the atoms. Most metals' empty p shells aren't projected on, so their neighbours' counts and shares take in part of that weight.", "The empty d shell of Ba is projected on for the shares, and not for the counts.", "The d shell of Ba is wide enough to take in part of the neighbours' states, so its weight at the Fermi level can be too high.", "These states are calculated without spin–orbit coupling, which would split Ba 5p."], "caution": "The crystal's structure or ground state is in some doubt; see the notes after the results.", "structure": {"cell": {"a": 6.578, "b": 8.02, "c": 5.713}, "sites": [["Ba", "4d", 0.1426, 0.0854, 0.25], ["Pd", "4d", 0.3882, 0.4803, 0.25], ["Al", "4c", 0.5799, 0.25, 0]], "relaxed_in": "r²SCAN", "starting_structure": "a calculated one, made by putting other elements into a structure from the Materials Project or the Crystallography Open Database and relaxing it with the learned potential PET-OMat"}, "values": {"filled_shells": {"Ba 5p": {"electrons_per_atom": 5.9, "centre_eV": -14.19, "lower_mark_eV": -14.7, "upper_mark_eV": -13.6}, "Pd 4d": {"electrons_per_atom": 9.4, "centre_eV": -3.4, "lower_mark_eV": -4.4, "upper_mark_eV": -2.4}, "Al 3p": {"electrons_per_atom": 2.5, "centre_eV": -2.55, "lower_mark_eV": -6.4, "upper_mark_eV": -0.4}}, "states_at_the_fermi_level_per_eV_per_atom": 0.44, "mean_states_per_eV_per_atom_in_ranges_from_the_fermi_level": {"−1.5 to 0 eV": 0.43, "−0.3 to 0 eV": 0.41, "0 to 0.3 eV": 0.56, "0 to 1.5 eV": 0.69}, "shares_at_the_fermi_level_percent": {"Ba 5d": 46, "Al 3p": 29, "Pd 4d": 9, "the rest": 16}, "states_at_the_fermi_level_per_eV_per_atom_of_its_element": {"Ba 5d": 0.61, "Pd 4d": 0.12, "Al 3p": 0.38}}, "ground_state": {"method": "r²SCAN", "program": "our DFT code", "energy_above_hull_meV_per_atom": 34, "magnetic_order": "none"}, "notes_on_the_results": {"notes": ["Within 1.5 eV of the Fermi level the density of states, per eV and atom and averaged over about 0.1 eV, is highest (0.92) at +1.00 eV. Within 1.5 eV of the Fermi level it is lowest (0.36) at −1.10 eV.", "The remaining notes are on the crystal's structure and ground state.", "Another structure of this formula, one built by analogy with a form of BaPdGa, in space group P2_13, lies 32 meV per atom below the crystal."]}, "run_times": {"this_property": ["Our DFT code, r²SCAN single point with density of states, 2 runs (12 atoms, 180 k-points, 960-point k-mesh for the density of states): 75 to 97 s each on 16 vCPUs (Intel Xeon).", "Of these, the runs added for the analysis of the shells (methods run: r²SCAN) used 20 vCPU-minutes.", "Of these, the runs added for the analysis of the Fermi level (methods run: r²SCAN) used 26 vCPU-minutes.", "A calculation may also rest on runs that weren't added for it."]}}